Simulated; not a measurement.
{"formula": "LiLa2AsO6", "space_group": "C2/m", "property": "band gap", "method": {"name": "HSE06, without phonons or spin–orbit coupling, but for the values that name the coupling", "program": "dft", "known_error": "In our tests on crystals other than halides to which it gave 4 to 6 eV, HSE06 missed 14 measured band gaps by 0.4 eV on average, nearly always too narrow, and 28 edges of absorption by as much, either way."}, "notes": ["Coordinates of k are in the reciprocal axes of the conventional cell."], "values": {"band_gap_eV": 5.37, "gap_type": "indirect", "valence_top_at": "zone-boundary point k = (0, 0, 0.5)", "conduction_bottom_at": "Γ", "least_direct_gap_eV": 5.61, "least_direct_gap_at": "Γ", "band_gap_with_spin_orbit_eV": 5.37}, "structure": {"cell": {"a": 9.417, "b": 5.419, "c": 5.487, "beta": 125.41}, "sites": [["Li", "2a", 0, 0, 0], ["La", "4i", 0.2501, 0, 0.7477], ["As", "2d", 0, 0.5, 0.5], ["O", "4i", 0.2648, 0, 0.2065], ["O", "8j", 0.0307, 0.2623, 0.2972]], "relaxed_in": "r²SCAN", "starting_structure": "a calculated one from the Alexandria database"}, "ground_state": {"method": "r²SCAN", "program": "dft", "energy_above_hull_meV_per_atom": 2, "band_gap_eV": 4.38, "magnetic_order": "none"}, "notes_on_the_results": {"notes": ["Spin–orbit coupling doesn't change the gap in r²SCAN on this structure, and so is taken not to change HSE06's.", "The remaining notes are on the crystal's structure and ground state.", "The crystal's relaxation began in space group P2_1/c with 20 atoms in the primitive cell, and ended within 0.03 Å of the higher symmetry of space group C2/m."]}, "run_times": {"this_property": ["HSE06 single point with band energies (10 atoms, 48 k-points, bands at 4 k-points): 12 s on 16 vCPUs (Intel Xeon).", "r²SCAN+SOC single point with band energies (10 atoms, 72 k-points, with a search for the band edges over many further k-points): 14 s on 16 vCPUs (Intel Xeon).", "Together these used 6.9 vCPU-minutes.", "Of these, the runs added for a study of the band edges with spin–orbit coupling (methods run: r²SCAN+SOC) used 3.7 vCPU-minutes.", "A calculation may also rest on runs that weren't added for it."]}}